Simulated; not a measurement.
{"formula": "PdGeS3", "space_group": "C2/m", "property": "point defect", "of": {"defect": "S on Ge's site"}, "method": {"name": "r²SCAN+rVV10 supercell at one k-point, searched from several starting structures in PBEsol, corrected for its size, and set against HSE06's band edges", "program": "VASP 6.6.1, with our DFT code for the band edges and the permittivity, and pydefect 0.10.1 for the correction", "known_error": "This sort of defect wasn't checked systematically, but donors' levels deeper than 0.1 eV were 0.4 eV from measured ones on average, and anion vacancies' 0.6 eV; formation energies were 0.5 eV off for Schottky and Frenkel pairs, nearly all in halides, and a like calculation of neutral oxygen vacancies was 0.8 eV off."}, "notes": ["Charges from +2 to 0 were calculated, in a supercell of 50 atoms whose images lie 9.9 Å apart. There, at one mean-value k-point, away from Γ, VASP relaxed ten defect structures with PBEsol, and then, with r²SCAN+rVV10, the best at each charge that the defect held. A relaxation stops, often at its first step in the second functional, once it is predicted to gain under 4 meV more in the first or 8 meV in the second, and that gain is counted. One that runs out of steps may have up to 50 meV left. The size correction (after Kumagai and Oba) uses a static permittivity of 5.9 to 11.2 by axis.", "The remaining notes are on the crystal's structure and ground state.", "The gap in r²SCAN+rVV10 is typically 20 to 30% too narrow, by our tests."], "caution": "Some of these results are doubtful; see the notes after them.", "structure": {"cell": {"a": 14.185, "b": 3.462, "c": 9.102, "beta": 106.76}, "sites": [["Pd", "4i", 0.1137, 0, 0.4724], ["Ge", "4i", 0.4145, 0, 0.1917], ["S", "4i", 0.1289, 0, 0.9679], ["S", "4i", 0.3227, 0, 0.3543], ["S", "4i", 0.4221, 0, 0.7073]], "relaxed_in": "r²SCAN+rVV10", "starting_structure": "a calculated one from the Materials Project"}, "values": {"host_band_gap_eV": 2.23, "stable_charges": [1, 0], "further_charges_may_be_stable": true, "transition_levels": [{"charges": "+1/0", "above_valence_band_eV": 0.99, "below_conduction_band_eV": 1.24}], "formation_energy_with_fermi_level_at_valence_band_top_eV": {"+2": 2.25, "+1": 1.46, "0": 2.45}, "formation_energy_with_fermi_level_in_mid_gap_eV": 2.45, "growth_for_these_energies": {"favours_the_defect": "most", "chemical_potentials_from_elements_at_0_K_eV": {"S": -0.08, "Ge": -1.03}, "in_equilibrium_with": ["solid GeS₂ from the Materials Project", "solid PdS₂ from the Materials Project"]}, "opposite_growth": {"chemical_potentials_from_elements_at_0_K_eV": {"S": -0.3, "Ge": -0.59}, "in_equilibrium_with": ["solid GeS₂ from the Materials Project", "solid PdGeS (structure by analogy)"], "adds_to_formation_energy_eV": 0.67}, "unpaired_electrons": {"+1": 1, "0": 0}, "capture_of_a_carrier": {"charge_before": 1, "captures": "electron", "zero_phonon_line_eV": 1.23, "relaxation_energy_eV": 0.2, "mean_phonon_energy_meV": 24, "huang_rhys_factor": 8.5, "classical_barrier_to_nonradiative_capture_eV": 1.32, "emission_peak_if_radiative_eV": 1.03, "emission_width_at_300_K_eV": 0.25}}, "ground_state": {"method": "r²SCAN+rVV10", "program": "our DFT code", "energy_above_hull_meV_per_atom": 0, "magnetic_order": "none"}, "notes_on_the_results": {"notes": ["Aligned by the mean electrostatic potential, HSE06's valence-band top lies 0.54 eV below r²SCAN+rVV10's, and its conduction-band bottom 0.36 eV above r²SCAN+rVV10's, whose gap is 1.32 eV with the supercell's settings. Unless it is said below, a deep level stays put while those edges move, so its depth changes by that edge's shift.", "At a charge of +1, with one unpaired electron and 66% of the atoms' spin on one S and one Pd, it has 3 S at 2.08 to 2.16 Å, where Ge had 4 S at 2.23 Å (of which 1 S is now 2.91 Å away), and one S atom has moved 0.7 Å away from the defect's site. At a charge of 0, it has 3 S at 2.10 to 2.44 Å, where Ge had 4 S at 2.23 Å (of which 1 S is now 2.63 Å away).", "At a charge of +1 the defect can capture an electron from the conduction-band bottom, which frees 1.23 eV. The atoms then move, by 3.7 amu^½ Å in mass-weighted distance, and give 0.20 eV to phonons, so the emission peaks at 1.03 eV. By the forces that set off that motion, the phonons' mean energy is 24 meV, and so the Huang–Rhys factor is 8.5. That makes the band 0.16 eV wide at half its height in the cold, and 0.25 eV at 300 K. The two states' parabolas cross 1.3 eV up, which is the classical barrier to capture without light. Any error in HSE06's gap passes into these energies. Stiff modes rule the phonons' mean energy, so the Huang–Rhys factor is a lower bound. In our tests in GaN, this method's emission peaks were 0.15 to 0.9 eV too low.", "No run was made at a negative charge, since the search stops where PBEsol shows no level of the defect's own for more electrons, so such a state isn't ruled out.", "At a charge of +2, where it isn't stable, the last carriers may be the band's own, which only so small a cell holds near the defect. Only the nearest neighbours are listed, so longer bonds may be left out."]}, "run_times": {"this_property": ["Our DFT code, r²SCAN single point, 2 runs (10 atoms): 12 s (60 k-points) and 22 s (225 k-points) on 4 vCPUs (AMD EPYC).", "Our DFT code, r²SCAN single point with band energies (10 atoms, 60 k-points, bands at 104 k-points): 7 s on 16 vCPUs (AMD EPYC).", "Our DFT code, r²SCAN single point with band energies, 3 runs (10 atoms): from 9 s (96 k-points, bands at 4 k-points) to 12 s (60 k-points, bands at 52 k-points) on 4 vCPUs (AMD EPYC), summing to 33 s.", "Our DFT code, HSE06 single point with band energies (10 atoms, 81 k-points, bands at 5 k-points): 1.8 min on 16 vCPUs (AMD EPYC).", "Our DFT code, r²SCAN DFPT Γ-point phonons, permittivity and Born charges with their ground state (10 atoms, 81 k-points, 192-point k-mesh for the density and further k-points of its own for the field's response): 65 s on 16 vCPUs (AMD EPYC).", "pydefect, finite-size charge corrections, 7 runs: 2 to 3 s each on 4 vCPUs, summing to 19 s.", "Its runs, timed or not, include those on the perfect crystal, and any on an element, but not those behind its hull of competing phases."]}}